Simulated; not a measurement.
{"formula": "Bi12GeO20", "space_group": "I23", "property": "point defect", "of": {"defect": "Cl on O's site", "site": ["O", "8c", 0.3049, 0.3049, 0.3049]}, "method": {"name": "r²SCAN supercell at one k-point, searched from several starting structures in PBEsol, relaxed in VASP, given its energies by single points in our DFT code, corrected for its size, and set against HSE06's band edges", "program": "VASP 6.6.1 for the supercells' structures, with our DFT code for their energies, our DFT code for the band edges and the permittivity, and pydefect 0.10.1 for the correction", "known_error": "Twenty donors' levels were 0.15 eV from measured ones on average, but the seven deeper than 0.1 eV were 0.4 off and the worst 1.4; formation energies were 0.5 eV off for Schottky and Frenkel pairs, nearly all in halides, and a like calculation of neutral oxygen vacancies was 0.8 eV off. All those tests but the oxygen vacancies' had VASP's energies for the supercells, and not our DFT code's. The cells weren't relaxed again in our DFT code, which would usually change the energies only slightly."}, "notes": ["Only the nearest neighbours are listed, so longer bonds may be left out. In such a compound of Bi, HSE06's gap may be too wide as well as too narrow, and the levels' depths err with it. The edges' error also passes into the formation energies of charged states, and of those with a shallow or localised carrier.", "The remaining notes are on the crystal's structure and ground state.", "With spin–orbit coupling a gap in r²SCAN is usually too narrow, so it needn't be nearer the real one than the gap without."], "caution": "Some of these results are doubtful; see the notes after them.", "values": {"host_band_gap_eV": 3.62, "stable_charges": [1, 0], "further_charges_may_be_stable": true, "transition_levels": [{"charges": "+1/0", "above_valence_band_eV": null, "below_conduction_band_eV": null}], "formation_energy_with_fermi_level_at_valence_band_top_eV": {"+1": -0.81, "0": null}, "formation_energy_with_fermi_level_in_mid_gap_eV": 1.0, "growth_for_these_energies": {"favours_the_defect": "most", "chemical_potentials_from_elements_at_0_K_eV": {"Cl": -2.15, "O": -2.18}, "in_equilibrium_with": ["elemental Bi", "solid Bi₄Ge₃O₁₂ from the Materials Project", "solid Bi₂₄O₃₁Cl₁₀ from the Materials Project"]}, "unpaired_electrons": {"+1": 0, "0": 1}}, "structure": {"cell": {"a": 10.191}, "sites": [["Bi", "24f", 0.0165, 0.1762, 0.6813], ["Ge", "2a", 0, 0, 0], ["O", "8c", 0.1004, 0.1004, 0.1004], ["O", "8c", 0.3049, 0.3049, 0.3049], ["O", "24f", 0.0127, 0.3663, 0.2514]], "relaxed_in": "r²SCAN", "starting_structure": "a measured one from the Crystallography Open Database"}, "ground_state": {"method": "r²SCAN", "program": "our DFT code", "energy_above_hull_meV_per_atom": 0, "magnetic_order": "none"}, "notes_on_the_results": {"notes": ["Charges from +1 to −1 were calculated, in a supercell of 66 atoms whose images lie 10.2 Å apart. There, at one mean-value k-point, away from Γ, VASP relaxed nine defect structures with PBEsol, and then, with r²SCAN, the best at each charge that the defect held. A relaxation stops, often at its first step in the second functional, once it is predicted to gain under 4 meV more in the first or 8 meV in the second, and that gain is counted. One that runs out of steps may have up to 50 meV left. The size correction (after Kumagai and Oba) uses a static permittivity of 37. Of three sites it is on the one that is lowest at a charge of +1, by 0.28 and 0.36 eV in PBEsol. Its other charges were started only there, and on another site its levels may differ.", "Aligned by the mean electrostatic potential, HSE06's valence-band top lies 0.51 eV below r²SCAN's, and its conduction-band bottom 0.20 eV above r²SCAN's, whose gap is 2.91 eV with the supercell's settings. These values leave out spin–orbit coupling, which narrows the ground state's gap by 0.32 eV. Unless it is said below, a deep level stays put while those edges move, so its depth changes by that edge's shift.", "The formation energies and levels are from single points in our DFT code with r²SCAN, at the same k-point, on the structures that VASP relaxed: the perfect cell's and the defect's at a charge of +1, and also as the trapped electron distorts it. The elements' energies are our DFT code's too, as the chemical potentials are. The structures, the spins and the orbitals that decide which states count are VASP's. So are r²SCAN's own gap and band edges above.", "It isn't known whether the defect can turn negative.", "At a charge of +1, it has 6 Bi at 2.78 to 3.22 Å and 7 O at 2.96 to 3.20 Å, where O had 3 Bi at 2.22 Å and 6 O at 2.80 to 3.09 Å, and lies 0.3 Å off the site. At a charge of 0 the defect has the localised electron. 36% of its orbital is on one Bi, with 10% on another Bi and 9% on one O nearby. The first Bi's 3 bonds to O, of 2.09 to 2.26 Å, lengthen by between 0.05 and 0.24 Å, and its bond to Cl, of 2.78 Å, lengthens by 0.03 Å.", "At a charge of −1 the extra electrons spread widely from each of the search's usual starting structures that settled in PBEsol, whose conduction band lies too low. So three distorted starting structures were relaxed again at a k-point where that band lies 0.34 eV higher. None gave a settled structure with those electrons localised in the gap. A DX centre isn't ruled out.", "These further numbers aren't settled. The distortion that traps the electron costs 0.72 eV, so that its light would peak at 2.78 eV.", "At a charge of 0 the electron is loosely trapped. In our tests such ones came out up to 1.1 eV deeper than in HSE06, so that charge's energy and levels aren't settled.", "These numbers aren't settled, and are only for information. With the Fermi level at the valence-band top, the formation energy came out at 2.69 eV at a charge of 0. A localised carrier's energy is from an orbital of the distorted cell without it, and moves with its band edge from r²SCAN to HSE06. Counted from the valence-band top, the runs put the level (+1/0) at 3.50 eV.", "Cl₂ and O₂ are taken as no richer than at 1000 K and 1 bar, and all else is at 0 K. With the Fermi level less than 0.81 eV above the valence-band top its energy is below zero, so it would form until it had pushed the Fermi level back.", "The remaining notes are on the crystal's structure and ground state.", "The ground state's band edges weren't searched for again with spin–orbit coupling, so its gap with that may be too wide.", "Without spin–orbit coupling, a wide gap in r²SCAN of an oxide of Bi is typically within about 10% of the measured edge of absorption."]}, "run_times": {"this_property": ["Our DFT code, r²SCAN single point, 4 runs: from 18 s (66 atoms, 1 k-point) to 55 s (33 atoms, 5×5×5 k-mesh) on 4 vCPUs (Intel Xeon), summing to 2.1 min.", "Our DFT code, HSE06 single point with band energies (33 atoms, 3×3×3 k-mesh, bands at 2 k-points): 2.7 min on 16 vCPUs (Intel Xeon).", "Our DFT code, r²SCAN single point with band energies, 2 runs (33 atoms, 32 k-points): 27 s (bands at 4 k-points) and 1.9 min (bands at 12 k-points) on 4 vCPUs.", "Our DFT code, r²SCAN DFPT Γ-point phonons, permittivity and Born charges with their ground state (33 atoms, 3×3×3 k-mesh, further k-points of its own for the field's response): 2.0 min on 16 vCPUs (AMD EPYC).", "pydefect, finite-size charge corrections, 12 runs: 2 to 4 s each on 4 vCPUs (AMD EPYC), summing to 36 s.", "Its runs, timed or not, include those on the perfect crystal, and any on an element, but not those behind its hull of competing phases."]}}